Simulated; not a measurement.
{"formula": "HgBiSb", "space_group": "P2_1/m", "property": "Mössbauer parameters", "of": {"nucleus": "121Sb"}, "method": {"name": "r²SCAN+rVV10", "program": "dft", "known_error": "In our tests its isomer shifts missed 16 measured ones by 0.5 mm/s on average, and its quadrupole couplings missed 83 measured ones of various elements, three of them Sb's, by 10% in the median."}, "notes": ["The parameters are for atoms at rest. Velocities are for the γ ray of 37.13 keV. The coupling is eQVzz, for the ground level's tabulated quadrupole moment Q of −543 mb (Stone, IAEA, INDC(NDS)-0833, 2021).", "The isomer shift is against InSb, from the density at the nucleus by a straight line that is fitted to the measured shifts of 16 sites. In our tests that line put InSb itself at +0.47 mm/s, and not at zero. How well it ranks similar crystals hasn't been tested.", "Spin–orbit coupling is left out, which can move the gradients at and beside Hg, Bi and Sb. In our tests it moved some heavy elements' by next to nothing, and Bi's in Bi₂Se₃ by over half."], "values": {"sites": {"Sb": {"isomer_shift_mm_per_s": -2.69, "quadrupole_coupling_mm_per_s": 2.35, "Vzz_1e21_V_per_m2": -5.37, "asymmetry": 0.77, "Vzz_axis": "at 74° to its shortest bond (to Sb)"}}}, "structure": {"cell": {"a": 7.091, "b": 4.199, "c": 7.28, "beta": 110.83}, "sites": [["Hg", "2e", 0.0026, 0.25, 0.2771], ["Bi", "2e", 0.3626, 0.25, 0.0363], ["Sb", "2e", 0.6192, 0.25, 0.4587]], "relaxed_in": "r²SCAN+rVV10", "starting_structure": "a calculated one from the Alexandria database"}, "ground_state": {"method": "r²SCAN+rVV10", "program": "dft", "energy_above_hull_meV_per_atom": 109, "magnetic_order": "none"}, "notes_on_the_results": {"notes": ["By Löwdin's projections, Sb's valence shell holds 1.83 s and 3.30 p electrons, of which the p orbital along the axis of Vzz holds 1.18 electrons, and the two across it 1.06 each on average. These counts move charge from anions to cations, so they compare only between sites with like neighbours, and to about 0.03 electron. In our tests an imbalance of under 0.2 electron followed the gradient poorly. In a few test crystals an s electron was worth about −19 mm/s of shift, and a p electron +1.", "The remaining notes are on the crystal's structure and ground state.", "Spin–orbit coupling takes the ground state's density of states at the Fermi level from 0.19 to 0.23 per eV per atom."]}, "run_times": {"this_property": ["r²SCAN+rVV10 single point with electric field gradients, 2 runs (6 atoms): 25 s (960 k-points) and 28 s (1,920 k-points) on 16 vCPUs (AMD EPYC).", "r²SCAN+rVV10 single point (6 atoms, 432 k-points): 14 s on 16 vCPUs (AMD EPYC).", "Together these used 18 vCPU-minutes."]}}